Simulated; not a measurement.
{"material": "amorphous Hf₉₀La₁₀ oxide", "family": "amorphous high-κ oxides", "design": {"base": "Hf", "second": "La", "second_percent": 10, "third": null, "third_percent": 0, "fourth": null, "fourth_percent": 0, "nitrogen": 0}, "nominal_atomic_percent": {"Hf": 30.51, "La": 3.39, "O": 66.1}, "method": "One cell of this glass, which learned potentials quenched from the melt and DFT then relaxed. One cell's values scatter about the glass's. Springs kept the hot anions from pairing. So fast a quench leaves more disorder than a real glass has, and the composition may really crystallise or unmix. VASP then calculated the cells in r²SCAN+rVV10 at one k-point, without spin. A learned potential proposes how the ions follow a strain or a field, and directions in which it slides are pinned. That can leave one cell's modulus a fifth too high. The moduli are Voigt's averages, an upper bound. Neighbours are counted within 1.32 times the cation's usual distance to its three nearest anions, and their means are over the cations. The mean bond length averages each kind of bond's median. The formation energy is from the elements' crystals and molecules, with no correction. The electrons' responses are plain r²SCAN's. The spectrum is of independent electrons on a finer mesh, with the empty bands raised by HSE06's shift. Tauc's line is fitted where α is 30,000 to 200,000 per cm, and no gap is given where it ends well below the cells' lowest transitions. The index is at 633 nm, from ε∞ in a finite field, with that spectrum's dispersion.", "check_against_measurements": {"summary": "Against measurements on dense films and bulk glasses of oxides and oxynitrides, this method's mean error, and its root-mean-square error in a change, were: density 1% low and 5% (45 cases); Young's modulus 18% low and 21% (29 cases); index 1% high and 3% (34 cases); dielectric constant κ 3% low and 37% (76 cases); Tauc gap 13% low and 23% (31 cases, and 1 with no value). Over amorphous materials of all sorts, they were 1% high and 2% for 50 bond lengths, and 1% high and 13% for 53 coordination numbers. No formation energy or thermal conductivity was compared.", "properties": {"density": {"bar": "met", "least_change_taken_as_resolved": "12%"}, "Young's modulus": {"bar": "missed, with an error in a change of 21% (23% among films), against a bar of 11% and 64% for predicting no change", "least_change_taken_as_resolved": "26%"}, "refractive index": {"bar": "missed, with an error in a change of 4.1% among films, against a bar of 3.5% and 19% for predicting no change", "least_change_taken_as_resolved": "7%"}, "dielectric constant κ": {"bar": "missed, with an error in a change of 37% (45% among films), against a bar of 15% and 90% for predicting no change", "least_change_taken_as_resolved": "57%"}, "Tauc gap": {"bar": "missed, with an error in a change of 23%, against a bar of 9% and 39% for predicting no change", "least_change_taken_as_resolved": "26%"}, "mean bond length": {"bar": "missed, with an error in a change of 2.7% among films, against a bar of 2% and 22% for predicting no change", "least_change_taken_as_resolved": "4%"}, "mean coordination number": {"bar": "missed, with an error in a change of 13% (15% among films), against a bar of 10% and 69% for predicting no change", "least_change_taken_as_resolved": "17%"}}}, "atoms_in_the_cell": {"Hf": 31, "La": 4, "O": 68}, "density_g_per_cm3": 9.125, "youngs_modulus_gpa": 142.136, "mean_coordination": 6.543, "mean_bond_length_angstrom": 2.16, "formation_energy_ev_per_atom": -3.738, "bulk_modulus_gpa": 103.503, "shear_modulus_gpa": 55.909, "failures": [], "structure_from_the_learned_potential": {"cubic_cell_side_angstrom": 10.964, "positions_angstrom": {"Hf": [[8.172, 7.279, 8.254], [1.142, 0.968, 0.7], [6.829, 9.878, 7.042], [3.395, 2.435, 3.709], [9.423, 1.241, 8.345], [9.608, 3.492, 4.007], [8.016, 6.97, 2.066], [6.314, 5.631, 10.644], [6.437, 1.839, 6.039], [6.487, 3.839, 3.025], [8.412, 6.786, 5.066], [6.335, 2.589, 8.952], [1.192, 4.731, 1.495], [1.184, 3.173, 9.421], [3.537, 5.885, 3.593], [8.441, 0.431, 4.165], [4.153, 3.157, 0.538], [5.866, 0.266, 1.376], [0.819, 10.14, 9.0], [8.9, 4.346, 7.352], [0.87, 1.853, 5.95], [2.413, 10.284, 3.718], [6.014, 8.733, 10.144], [9.267, 9.574, 10.962], [3.84, 0.268, 9.418], [3.289, 5.653, 9.294], [0.156, 6.886, 9.518], [3.779, 3.266, 6.843], [5.524, 8.974, 4.126], [10.699, 8.368, 3.345], [10.285, 9.481, 6.218]], "La": [[0.885, 5.516, 6.158], [9.069, 3.46, 0.129], [3.395, 8.497, 6.967], [2.766, 8.311, 0.611]], "O": [[10.19, 1.578, 4.364], [4.742, 4.259, 4.051], [9.484, 9.73, 4.184], [3.686, 9.484, 4.97], [2.361, 0.981, 2.329], [4.275, 1.966, 8.374], [4.424, 6.808, 10.567], [9.698, 10.342, 9.082], [9.187, 7.608, 9.967], [3.607, 5.192, 7.389], [5.693, 8.475, 6.125], [4.653, 7.394, 3.238], [2.537, 4.426, 10.73], [8.443, 3.295, 2.374], [8.101, 2.514, 7.289], [5.817, 3.454, 7.093], [2.747, 1.944, 10.519], [1.421, 9.084, 2.39], [7.244, 10.042, 0.246], [8.691, 0.016, 6.526], [2.347, 3.533, 5.199], [1.275, 5.128, 8.639], [8.086, 1.693, 9.791], [9.672, 6.597, 3.224], [10.363, 0.068, 0.878], [2.586, 10.472, 8.03], [6.56, 7.503, 0.749], [8.051, 5.449, 0.742], [10.421, 7.515, 5.316], [2.179, 10.486, 10.583], [0.161, 0.339, 7.048], [9.327, 4.989, 5.346], [0.469, 2.932, 0.541], [4.965, 4.163, 9.833], [2.246, 1.024, 4.775], [6.372, 0.749, 7.757], [7.305, 5.545, 3.578], [7.501, 0.439, 2.48], [5.607, 4.494, 1.326], [2.933, 3.761, 2.203], [7.624, 5.899, 6.795], [5.436, 1.616, 10.721], [4.951, 9.588, 8.506], [7.33, 8.071, 3.763], [9.379, 8.505, 1.713], [10.57, 3.342, 6.268], [5.055, 2.116, 2.315], [6.399, 6.909, 9.066], [0.399, 1.205, 9.511], [6.59, 10.826, 5.067], [0.39, 8.716, 10.486], [0.045, 5.67, 0.143], [8.421, 8.404, 6.532], [4.639, 9.994, 0.061], [1.908, 2.608, 7.593], [4.578, 1.971, 5.346], [7.477, 9.16, 8.785], [2.268, 7.407, 9.284], [7.558, 2.52, 4.533], [2.197, 6.357, 2.131], [9.912, 6.052, 8.018], [2.583, 6.601, 5.124], [7.528, 4.338, 9.309], [10.135, 3.292, 8.839], [0.258, 4.188, 3.169], [0.384, 8.555, 7.709], [0.917, 9.561, 4.873], [4.698, 10.249, 2.721]]}}, "structure_relaxed_by_dft": {"cubic_cell_side_angstrom": 10.931, "positions_angstrom": {"Hf": [[8.146, 7.247, 8.22], [1.136, 0.954, 0.692], [6.782, 9.833, 7.043], [3.394, 2.441, 3.692], [9.395, 1.239, 8.322], [9.576, 3.459, 4.022], [8.017, 6.957, 2.059], [6.307, 5.614, 10.62], [6.417, 1.822, 6.032], [6.477, 3.831, 3.015], [8.384, 6.772, 5.044], [6.321, 2.596, 8.928], [1.171, 4.727, 1.495], [1.184, 3.164, 9.384], [3.518, 5.852, 3.546], [8.418, 0.414, 4.171], [4.132, 3.158, 0.537], [5.826, 0.271, 1.369], [0.826, 10.097, 8.961], [8.878, 4.322, 7.315], [0.87, 1.822, 5.911], [2.429, 10.263, 3.697], [5.994, 8.705, 10.122], [9.228, 9.544, 10.912], [3.828, 0.275, 9.362], [3.288, 5.643, 9.281], [0.156, 6.865, 9.474], [3.766, 3.282, 6.805], [5.498, 8.941, 4.118], [10.691, 8.348, 3.326], [10.256, 9.447, 6.194]], "La": [[0.872, 5.492, 6.121], [9.054, 3.443, 0.14], [3.398, 8.405, 6.954], [2.76, 8.296, 0.618]], "O": [[10.192, 1.538, 4.34], [4.746, 4.253, 4.062], [9.433, 9.67, 4.182], [3.661, 9.404, 4.961], [2.357, 1.027, 2.318], [4.243, 1.986, 8.339], [4.419, 6.797, 10.555], [9.677, 10.299, 9.04], [9.164, 7.569, 9.939], [3.597, 5.214, 7.366], [5.684, 8.406, 6.105], [4.635, 7.364, 3.19], [2.524, 4.421, 10.712], [8.416, 3.254, 2.374], [8.04, 2.506, 7.305], [5.795, 3.449, 7.076], [2.743, 1.94, 10.473], [1.413, 9.127, 2.35], [7.209, 10.021, 0.258], [8.653, 0.045, 6.494], [2.323, 3.526, 5.175], [1.282, 5.131, 8.617], [8.066, 1.684, 9.777], [9.666, 6.571, 3.211], [10.313, 0.077, 0.861], [2.59, 10.424, 7.982], [6.566, 7.481, 0.739], [8.027, 5.412, 0.766], [10.404, 7.491, 5.298], [2.177, 10.461, 10.531], [0.17, 0.323, 7.031], [9.328, 4.99, 5.33], [0.479, 2.918, 0.546], [4.937, 4.165, 9.805], [2.28, 1.014, 4.774], [6.332, 0.748, 7.757], [7.309, 5.52, 3.582], [7.439, 0.419, 2.506], [5.58, 4.49, 1.328], [2.944, 3.832, 2.227], [7.599, 5.875, 6.767], [5.42, 1.627, 10.689], [4.959, 9.554, 8.458], [7.302, 8.045, 3.739], [9.368, 8.49, 1.704], [10.481, 3.282, 6.241], [5.037, 2.12, 2.306], [6.372, 6.888, 9.034], [0.405, 1.191, 9.483], [6.552, 10.767, 5.07], [0.387, 8.69, 10.456], [0.026, 5.628, 0.127], [8.391, 8.389, 6.51], [4.616, 9.976, 0.055], [1.885, 2.622, 7.55], [4.568, 1.983, 5.326], [7.472, 9.128, 8.779], [2.277, 7.407, 9.258], [7.565, 2.509, 4.549], [2.132, 6.382, 2.126], [9.88, 6.02, 7.988], [2.571, 6.576, 5.088], [7.505, 4.338, 9.297], [10.117, 3.276, 8.803], [0.259, 4.148, 3.171], [0.377, 8.494, 7.686], [0.904, 9.554, 4.839], [4.636, 10.225, 2.723]]}}, "run_times": ["melt and quench on the learned potential PET-MAD-S 1.6, 3 runs (100 atoms): 3,372 to 4,160 s each on 4 vCPUs (Intel Xeon).", "r²SCAN+rVV10 relaxation in VASP, 6 runs (98 to 103 atoms): 392 to 851 s each on 16 vCPUs (AMD EPYC, Intel Xeon).", "r²SCAN response to a field in VASP, 4 runs (98 to 100 atoms): 1,758 to 3,308 s each on 16 vCPUs (AMD EPYC).", "r²SCAN+rVV10 force constants in VASP, 4 runs (98 to 100 atoms): 791 to 1,773 s each on 16 vCPUs (AMD EPYC, Intel Xeon).", "r²SCAN+rVV10 elastic constants in VASP, 6 runs (98 to 103 atoms): 1,070 to 2,668 s each on 16 vCPUs (AMD EPYC, Intel Xeon).", "HSE06 levels in VASP, 4 runs (98 to 100 atoms): 234 to 376 s each on 16 vCPUs (AMD EPYC, Intel Xeon).", "r²SCAN optical spectrum in VASP, 4 runs (98 to 100 atoms): 678 to 1,251 s each on 16 vCPUs (AMD EPYC, Intel Xeon).", "melt and quench on the learned potential PET-MAD-S 1.6 (with VASP's single points, to correct its pressure), 3 runs (98 to 103 atoms): 6,400 to 6,987 s each on 4 vCPUs (AMD EPYC)."]}